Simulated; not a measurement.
{"material": "amorphous SiO₂/largely crystalline HfO₂ with an oxide layer of 50% Be and 50% V", "family": "dipole layers between amorphous silica and largely crystalline hafnia", "design": {"dopant": "V", "codopant": "Be", "share": 50}, "added_cations_1e14_per_cm2": {"Be": 3.63, "V": 3.63}, "method": "Learned potentials made this structure. NEP89 quenched the two films, and PET-MAD relaxed them, and then, with every mass set to 25 u, melted the middle of the stack at 5000 K, held it at 3200 K for 4.5 ps, cooled it to 1400 K in 9 ps and then to 100 K, and relaxed it. r²SCAN at 500 eV (PAW, Γ point, dipole correction) then relaxed it for up to 12 steps, towards 0.12 eV/Å. Atoms tagged 0 stayed where the potentials put them, and those tagged 2 moved as one body. The undoped stacks' and crystalline oxides' values were calculated beforehand in the DFT code, with the same PAW files. A threshold shift is the vacuum step of a blank, which is the same stack with a layer of HfO₂, less this stack's.", "check_against_measurements": "This method missed its check: for six elements, differences between mean shifts were 0.32 V off, where 0.25 was allowed and predicting no change gives 0.44. That supports a large change's direction, and not its size. The other quantities are unchecked. No measured shift was compared for Be. No measured shift was compared for V.", "limits": "There is no silicon channel, gate metal or fixed charge, and the layer was put at the interface by hand. The potentials have no explicit long-range electrostatics. PET-MAD's energies favour large dipoles more than r²SCAN's do, so it probably exaggerates differences between layers. The slab's free faces can set its gap. The melt's height is fixed by an assumed volume for each oxide, which the added thickness mostly repeats.", "note": "This is one small glass. Its step scatters from glass to glass by 0.6 to 1.2 V, depending on the layer, so only the mean of many is a prediction. A state's shares are as the DFT code divides it among the atoms, and another division would give other shares.", "zero_of_the_shifts": "The blank only adds HfO₂ to HfO₂, which should shift nothing, yet its vacuum step lies 0.26 ± 0.05 V from that of the stack with no layer, for an unknown cause. So the zero of these shifts is unsure by about that much, and those from the blank were mostly more negative than the measured ones.", "threshold_shift_of_all_cells_V": {"mean": 0.004, "standard_error": 0.084, "cells": 123, "mean_from_the_stack_with_no_layer": 0.261}, "r2SCAN": {"vacuum_step_hafnia_less_silica_eV": -1.733, "slab_gap_eV": 2.54, "highest_filled_state_shares": {"O": 0.94, "Si": 0.0, "Hf": 0.04, "V": 0.01, "Be": 0.0}, "lowest_empty_state_shares": {"O": 0.27, "Si": 0.0, "Hf": 0.04, "V": 0.68, "Be": 0.01}, "threshold_shift_V": 0.141, "largest_force_left_eV_per_angstrom": 0.102, "dopants": {"Be": {"effective_coordination_number": 3.61, "oxygen_bond_angstrom": 1.604, "share_of_its_oxygens_on_Si": 0.33, "share_of_its_oxygens_on_Hf": 0.67}, "V": {"effective_coordination_number": 3.78, "oxygen_bond_angstrom": 1.706, "share_of_its_oxygens_on_Si": 0.13, "share_of_its_oxygens_on_Hf": 0.6}}, "Si_O_Si_bridges": 44, "oxygens_on_one_Si": 8, "O_O_bonds": 0}, "structure_from_the_learned_potentials": {"cell_angstrom": [10.5, 10.5, 29.0], "elements": "O O O Si O Si O Si O O O Si Si O Si O Si O O Si O O O Si Si O O O Si Si O Si O Si O Si O Si O Si O O Si O Si O O O O Si O O O O O O O O O O Si O Si O Si O O O O O Si O O O O O Hf O Hf Hf Hf Hf O O O O Hf O O Hf O O Hf O O Hf O O Hf O O O Hf O O O O Hf O Hf Hf O O O Hf O Hf O Hf O Hf O O Hf O O O O O O O O O O Hf Hf O Hf O Hf O O Hf O O O O O V O Be O O O O V O Be O O Be V Be V O O", "tags": "0001011001011100000101101101110001101010100110110100101011000011010100011111211122112121222222122211211121212212221112121112222121121121221221121111111111111111111111", "positions_angstrom": [[5.747, 2.725, 7.772], [1.735, 3.892, 5.803], [0.318, 4.396, 7.95], [6.456, 2.893, 9.195], [6.294, 5.914, 7.632], [5.099, 3.926, 11.769], [1.712, 3.769, 10.113], [0.259, 4.372, 6.322], [9.318, 0.576, 5.541], [8.268, 2.039, 11.981], [5.131, 6.697, 5.536], [0.199, 8.467, 12.07], [0.71, 4.893, 9.476], [1.724, 1.731, 11.855], [8.843, 1.992, 6.202], [10.344, 5.91, 5.919], [7.461, 5.685, 8.734], [9.013, 8.357, 6.181], [1.593, 8.544, 7.905], [6.148, 9.421, 11.358], [6.5, 4.325, 5.581], [5.578, 9.031, 9.907], [1.005, 9.758, 12.738], [5.953, 2.95, 6.183], [1.588, 7.927, 9.42], [6.542, 2.458, 17.538], [3.918, 0.04, 8.768], [10.125, 5.107, 10.742], [10.468, 5.325, 12.366], [4.206, 8.959, 9.101], [9.634, 3.344, 5.712], [9.035, 6.769, 6.383], [1.346, 0.962, 8.574], [2.047, 3.301, 11.634], [6.705, 4.867, 14.828], [6.416, 5.857, 6.002], [0.489, 8.493, 10.457], [2.049, 9.017, 6.423], [7.203, 1.545, 9.571], [10.226, 0.905, 8.604], [7.289, 6.433, 10.171], [4.352, 7.884, 7.875], [3.193, 3.701, 6.531], [1.454, 6.32, 9.288], [6.782, 6.507, 11.72], [0.735, 9.336, 5.565], [3.03, 8.355, 10.041], [5.528, 5.487, 11.836], [9.304, 1.963, 7.77], [8.212, 1.05, 10.746], [8.743, 6.346, 7.956], [9.842, 10.011, 7.878], [9.501, 4.672, 13.591], [4.4, 3.028, 5.618], [7.552, 10.137, 11.139], [3.531, 5.275, 7.012], [5.375, 3.302, 10.31], [3.549, 3.681, 12.047], [7.236, 1.981, 5.866], [2.794, 10.474, 6.53], [9.833, 9.723, 6.278], [7.792, 6.409, 5.428], [1.445, 0.782, 13.174], [0.591, 1.692, 14.213], [3.943, 6.858, 6.638], [9.708, 0.909, 10.127], [7.516, 4.09, 9.051], [0.494, 6.87, 12.551], [2.828, 7.73, 5.825], [3.059, 2.506, 7.653], [2.815, 0.906, 7.883], [5.18, 10.306, 12.342], [9.401, 5.809, 18.317], [5.951, 3.158, 12.914], [1.095, 5.362, 15.376], [7.347, 2.265, 14.586], [0.505, 5.524, 23.142], [4.35, 4.307, 17.573], [0.308, 3.6, 14.968], [0.474, 7.126, 19.291], [2.256, 8.188, 22.037], [7.503, 5.524, 23.142], [9.596, 3.511, 16.523], [8.166, 8.322, 17.585], [7.505, 6.777, 21.558], [5.914, 8.001, 19.889], [9.254, 8.188, 22.04], [6.831, 5.989, 17.411], [7.502, 4.053, 21.754], [5.751, 2.937, 22.044], [0.503, 9.303, 21.754], [9.252, 4.376, 23.569], [7.505, 0.272, 23.148], [7.502, 1.526, 21.566], [6.435, 7.8, 15.005], [0.504, 0.271, 23.148], [5.758, 9.625, 23.569], [2.254, 4.374, 23.572], [5.511, 6.277, 15.743], [1.71, 3.317, 16.685], [7.506, 9.305, 21.751], [3.617, 1.708, 17.819], [7.395, 1.849, 19.291], [0.752, 0.819, 17.48], [5.749, 1.569, 23.52], [1.389, 5.51, 18.38], [2.252, 6.817, 23.51], [0.505, 0.921, 19.546], [5.754, 6.82, 23.512], [4.003, 5.524, 23.14], [9.873, 9.85, 16.966], [4.0, 4.051, 21.752], [9.252, 9.623, 23.572], [9.255, 1.567, 23.52], [0.005, 3.949, 18.194], [9.251, 2.852, 19.636], [2.634, 5.274, 16.569], [2.251, 1.564, 23.523], [8.248, 8.193, 14.13], [5.751, 4.379, 23.566], [4.065, 7.727, 19.079], [5.659, 2.538, 19.974], [2.244, 7.856, 19.925], [2.252, 2.934, 22.047], [0.503, 6.776, 21.557], [4.004, 6.777, 21.556], [2.256, 9.622, 23.567], [0.416, 8.453, 17.892], [9.256, 6.818, 23.514], [9.266, 8.073, 20.01], [8.056, 0.388, 16.612], [0.503, 1.524, 21.565], [1.164, 4.214, 12.681], [4.132, 9.523, 18.513], [9.252, 2.936, 22.046], [4.191, 0.71, 19.517], [4.001, 1.525, 21.565], [5.756, 8.188, 22.038], [2.282, 0.282, 19.94], [4.006, 0.272, 23.147], [4.008, 9.304, 21.753], [9.025, 0.142, 19.116], [7.596, 9.04, 19.409], [0.504, 4.051, 21.755], [3.867, 5.52, 15.056], [4.891, 2.909, 15.454], [9.172, 8.634, 12.443], [3.99, 6.831, 17.336], [8.339, 6.605, 17.153], [2.941, 0.629, 13.868], [1.97, 2.042, 17.588], [6.344, 8.016, 12.124], [3.895, 8.669, 14.162], [8.695, 6.425, 15.481], [6.338, 0.133, 19.381], [4.368, 10.15, 13.934], [7.87, 6.307, 12.915], [6.099, 3.46, 14.536], [1.372, 2.678, 19.107], [9.691, 8.986, 15.263], [8.101, 5.343, 14.178], [4.898, 2.812, 17.109], [7.294, 2.385, 13.006], [7.078, 0.671, 15.256], [7.587, 10.172, 14.049], [5.38, 0.223, 15.353]]}, "structure_after_r2SCAN": {"cell_angstrom": [10.5, 10.5, 29.0], "elements": "O O O Si O Si O Si O O O Si Si O Si O Si O O Si O O O Si Si O O O Si Si O Si O Si O Si O Si O Si O O Si O Si O O O O Si O O O O O O O O O O Si O Si O Si O O O O O Si O O O O O Hf O Hf Hf Hf Hf O O O O Hf O O Hf O O Hf O O Hf O O Hf O O O Hf O O O O Hf O Hf Hf O O O Hf O Hf O Hf O Hf O O Hf O O O O O O O O O O Hf Hf O Hf O Hf O O Hf O O O O O V O Be O O O O V O Be O O Be V Be V O O", "tags": "0001011001011100000101101101110001101010100110110100101011000011010100011111211122112121222222122211211121212212221112121112222121121121221221121111111111111111111111", "positions_angstrom": [[5.747, 2.725, 7.772], [1.735, 3.892, 5.803], [0.318, 4.396, 7.95], [6.454, 2.897, 9.182], [6.294, 5.914, 7.632], [5.074, 3.912, 11.698], [1.762, 3.699, 10.054], [0.259, 4.372, 6.322], [9.318, 0.576, 5.541], [8.374, 2.063, 11.927], [5.131, 6.697, 5.536], [0.18, 8.323, 11.968], [0.776, 4.851, 9.442], [1.822, 1.592, 11.744], [8.843, 1.992, 6.202], [10.344, 5.91, 5.919], [7.461, 5.685, 8.734], [9.013, 8.357, 6.181], [1.593, 8.544, 7.905], [6.142, 9.41, 11.361], [6.5, 4.325, 5.581], [5.57, 9.019, 9.917], [1.026, 9.602, 12.593], [5.953, 2.95, 6.183], [1.62, 7.865, 9.383], [6.551, 2.165, 17.12], [3.918, 0.04, 8.768], [10.152, 5.034, 10.655], [10.466, 5.199, 12.277], [4.202, 8.96, 9.097], [9.634, 3.344, 5.712], [9.035, 6.769, 6.383], [1.346, 0.962, 8.574], [2.081, 3.178, 11.554], [6.734, 4.7, 14.694], [6.416, 5.857, 6.002], [0.45, 8.35, 10.363], [2.049, 9.017, 6.423], [7.192, 1.55, 9.581], [10.226, 0.905, 8.604], [7.254, 6.452, 10.138], [4.352, 7.884, 7.875], [3.193, 3.701, 6.531], [1.568, 6.252, 9.258], [6.733, 6.473, 11.666], [0.735, 9.336, 5.565], [3.029, 8.347, 10.037], [5.452, 5.489, 11.779], [9.304, 1.963, 7.77], [8.225, 1.044, 10.728], [8.743, 6.346, 7.956], [9.842, 10.011, 7.878], [9.462, 4.514, 13.433], [4.4, 3.028, 5.618], [7.524, 10.169, 11.181], [3.531, 5.275, 7.012], [5.315, 3.328, 10.224], [3.547, 3.611, 12.033], [7.236, 1.981, 5.866], [2.794, 10.474, 6.53], [9.833, 9.723, 6.278], [7.792, 6.409, 5.428], [1.461, 0.615, 13.028], [0.524, 1.493, 14.005], [3.943, 6.858, 6.638], [9.712, 0.856, 10.119], [7.516, 4.09, 9.051], [0.477, 6.742, 12.492], [2.828, 7.73, 5.825], [3.059, 2.506, 7.653], [2.815, 0.906, 7.883], [5.144, 10.244, 12.354], [9.495, 5.534, 18.05], [6.006, 3.116, 12.75], [1.094, 5.156, 15.165], [7.334, 2.143, 14.453], [0.66, 5.178, 22.786], [4.392, 4.047, 17.336], [0.298, 3.389, 14.752], [0.612, 6.845, 18.955], [2.411, 7.842, 21.682], [7.659, 5.178, 22.786], [9.609, 3.262, 16.319], [8.272, 8.08, 17.288], [7.661, 6.431, 21.203], [6.074, 7.698, 19.558], [9.409, 7.842, 21.685], [6.872, 5.771, 17.212], [7.658, 3.707, 21.399], [5.907, 2.591, 21.688], [0.659, 8.957, 21.399], [9.408, 4.03, 23.214], [7.661, -0.074, 22.792], [7.657, 1.18, 21.211], [6.45, 7.662, 14.902], [0.66, -0.075, 22.793], [5.914, 9.279, 23.214], [2.41, 4.028, 23.216], [5.519, 6.114, 15.556], [1.765, 3.05, 16.367], [7.662, 8.959, 21.395], [3.676, 1.426, 17.506], [7.529, 1.544, 18.842], [0.89, 0.545, 17.155], [5.904, 1.223, 23.165], [1.492, 5.199, 18.122], [2.408, 6.471, 23.154], [0.685, 0.574, 19.224], [5.909, 6.473, 23.156], [4.158, 5.178, 22.784], [9.99, 9.604, 16.706], [4.156, 3.705, 21.396], [9.407, 9.277, 23.217], [9.411, 1.221, 23.165], [0.085, 3.658, 17.952], [9.351, 2.558, 19.316], [2.676, 5.02, 16.279], [2.407, 1.218, 23.167], [8.219, 8.058, 13.968], [5.907, 4.032, 23.21], [4.205, 7.415, 18.812], [5.83, 2.227, 19.597], [2.378, 7.564, 19.594], [2.407, 2.588, 21.691], [0.659, 6.43, 21.201], [4.16, 6.431, 21.201], [2.412, 9.276, 23.212], [0.554, 8.188, 17.57], [9.412, 6.471, 23.158], [9.408, 7.754, 19.67], [8.193, 0.272, 16.51], [0.659, 1.178, 21.209], [1.132, 4.045, 12.582], [4.288, 9.196, 18.197], [9.407, 2.59, 21.69], [4.338, 0.399, 19.155], [4.156, 1.179, 21.209], [5.912, 7.842, 21.682], [2.454, -0.056, 19.613], [4.162, -0.075, 22.792], [4.164, 8.958, 21.398], [9.202, -0.177, 18.852], [7.738, 8.764, 19.128], [0.659, 3.705, 21.399], [3.915, 5.33, 14.786], [4.807, 2.755, 15.134], [9.142, 8.51, 12.281], [4.036, 6.562, 17.07], [8.395, 6.349, 16.94], [2.895, 0.46, 13.843], [2.046, 1.773, 17.274], [6.381, 7.997, 12.118], [3.948, 8.54, 14.166], [8.748, 6.234, 15.274], [6.482, -0.161, 19.004], [4.361, 10.041, 13.948], [7.842, 6.188, 12.806], [6.09, 3.331, 14.366], [1.493, 2.366, 18.802], [9.745, 8.799, 15.001], [8.105, 5.203, 14.037], [4.897, 2.566, 16.783], [7.345, 2.364, 12.902], [7.126, 0.577, 15.202], [7.591, 10.056, 14.003], [5.422, 0.114, 15.329]]}, "run_times": ["melt and quench of 2 cells with the learned potential PET-MAD, 64 runs (166 atoms): 1,975 to 5,824 s each on 4 vCPUs (AMD EPYC, Intel Xeon).", "r²SCAN relaxation, 127 runs (166 atoms): 112 to 1,187 s each on 16 vCPUs (AMD EPYC, Intel Xeon).", "HSE06 single point, 4 runs (166 atoms): 580 to 856 s each on 16 vCPUs (AMD EPYC, Intel Xeon)."]}